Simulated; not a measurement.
{"fragment": "CH3C(CH2)N", "formula": "C3H5N", "face": "hexagonal MoSi₂(10-11)", "about": "Part of a network of reactions for the thermal atomic layer deposition of MoSi2 on itself. The slab was cut from the crystal at rev-vdW-DF2's lattice (a = 4.612, c = 6.600 Å), and is 6.8 Å thick, with its lowest 45% of atoms held and Si outermost. In rev-vdW-DF2 it had the lowest surface energy, by only 0.7%, of 24 endings of 6 low-index faces that aren't polar, each in its smallest cell, at chemical potentials midway between those of the film's equilibria with its two neighbouring solids. In rev-vdW-DF2's tests of this slab with Cl, CO and an adatom, a finer k-mesh than the energies' moved an energy of adsorption by up to 0.02 eV (1.5%), a wider cell (where the site was the same) by 0.02 eV (1.3%), and more held layers by 0.03 eV (2.0%), where the percentages are of those energies' mean size. The solid MoSi2 of a cycle's reactions is the usual form, against which this one's static energy is +0.028 eV an atom in rev-vdW-DF2. The film is taken to be this form of the crystal, though it may grow in another, or be amorphous.", "method": "Plane-wave PAW DFT. rev-vdW-DF2 made the structures and vibrations, from starts that learned potentials proposed, and r²SCAN+rVV10, optB88-vdW and RPBE are single points on those structures. optB88-vdW is close kin to rev-vdW-DF2, so their agreement shows little, and RPBE has no dispersion, so it binds large fragments too weakly. A star marks what is adsorbed. Each fragment is alone in its cell on a clean face, where a film that grows is crowded and rough. Energies are electronic, with no zero-point energy unless they say so. The slab is Mo18Si42, with its lowest 27 atoms held, in a cell of 1.07 nm² by 22.5 Å, with a dipole correction. Its k-mesh is 2×2 shifted for structures and 3×3 for energies, which are extrapolated from a Gaussian smearing of 0.2 eV. Each energy had a search for lower electronic states. rev-vdW-DF2's also tested for a magnet, and the other methods have spin only where it found one. Free molecules and solids were relaxed in rev-vdW-DF2 too, in cells and meshes of their own, and each method has one cutoff for them and the slab. Atoms count as bonded within 1.22 times the sum of their covalent radii plus 0.1 Å, and hollows of different stacking aren't told apart. Wavenumbers are with the slab held still, so by the reduced mass the stretch of a bond to one of its atoms is too low, by up to about half where that atom is much the lighter.", "search": "The learned potential PET-MAD relaxed 112 starts, which were made by docking it at random sites. It then tried 64 changes to the lowest. Another learned potential relaxed 144 more starts. DFT relaxed 4 of the proposed structures.", "known_errors": ["Against 9 binding energies of H, O and small molecules on Ru, Rh and Ir, derived from measurements, the mean absolute error was 0.33 eV (29% of the mean size) in rev-vdW-DF2, 0.49 (43%) in r²SCAN+rVV10, 0.33 (29%) in optB88-vdW and 0.29 (25%) in RPBE. In rev-vdW-DF2, all of them were too strong. RPBE's error is mostly that of NH₃ and two alkanes, which it binds too weakly or not at all. In rev-vdW-DF2, 7 differences between them of over 0.2 eV (0.61 on average) were 25% off, and 100% had the right sign. So rev-vdW-DF2 missed our pass mark (0.2 eV and 25%, with differences under 50% off and 85% right in sign). Trends between faces are barely tested. No measured case had a halogen, a precursor or a large ligand, or was on Mo or a compound.", "A random 75 early fragments were searched again, about three times as hard and from another seed. In rev-vdW-DF2 that found a state over 0.1 eV lower (3% of a mean formation energy) in 6 of them, by at most 0.8 eV. The larger ones among them had had about 50 to 65 starts on PET-MAD, where later ones have 112."], "first_starts_that_became_something_else_on_PET-MAD": {"cyclo[C(CH3)CH2N]*": 2}, "formation_energy_eV": {"reaction": "3 CH4(g) + NH3(g) → CH3C(CH2)N* + 5 H2(g)", "rev-vdW-DF2": 2.02, "r²SCAN+rVV10": 2.4, "optB88-vdW": 1.92, "RPBE": 3.44, "range": "1.52 eV, 62% of their mean size (0.48 eV without RPBE)", "signs": "agree"}, "in_rev-vdW-DF2": {"bonded": "C to 1 Si; N to 1 Mo and 1 Si", "bonds_to_the_slab_Å": {"C1–Si(s)": [1.99], "N9–Si(s)": [1.83], "N9–Mo(s)": [2.16]}, "own_bonds_Å": {"C1–H2": 1.1, "C1–H3": 1.11, "C1–C4": 1.5, "C4–C5": 1.5, "C5–H6": 1.1, "C5–H7": 1.1, "C5–H8": 1.1, "C4–N9": 1.3}, "bader_charge_e": -1.33, "bader_charges_e": {"C1": -0.56, "H2": 0.02, "H3": 0.04, "C4": 0.63, "C5": 0.01, "H6": 0.04, "H7": 0.03, "H8": 0.02, "N9": -1.55}, "work_function_eV": {"clean": 5.07, "with_it": 4.3}, "d_band_centre_of_the_bonded_atoms_when_clean_eV": -0.1, "largest_move_of_a_slab_atom_Å": 0.37, "poses_and_their_eV_above_it_on_the_structures_mesh": [["C to 1 Si; N to 1 Mo and 1 Si", 0.0], ["C to 1 Si; N to 1 Mo and 1 Si", 0.03], ["C to 1 Si (×2); N to 1 Mo and 2 Si", 0.16], ["C to 1 Si; N to 2 Si", 0.29]], "structure_Å": "C1 0.00 0.00 1.53; H2 0.61 -0.57 2.24; H3 0.02 1.07 1.83; C4 -1.43 -0.48 1.53; C5 -1.84 -1.39 2.65; H6 -1.29 -2.34 2.55; H7 -1.58 -0.96 3.63; H8 -2.92 -1.61 2.62; N9 -2.24 -0.15 0.57; Si(s) 0.69 -0.01 -0.34; Mo(s) -1.59 0.80 -1.25; Si(s) -3.93 -0.70 0.12"}, "run_times": ["a search for a fragment's poses with the learned potential PET-MAD (69 atoms): 561 s on 16 vCPUs (Intel Xeon).", "relaxations with a learned potential, and not DFT (69 atoms): 20 s on one shared H100.", "rev-vdW-DF2 relaxation of a slab, 5 runs (60 to 69 atoms): 35 to 93 s each on 16 vCPUs (AMD EPYC, Intel Xeon).", "rev-vdW-DF2 single point on a slab, with a search for lower electronic states, 3 runs (60 to 69 atoms): 17 to 202 s each on 16 vCPUs (AMD EPYC).", "r²SCAN+rVV10 single point on a slab, with a search for lower electronic states, 2 runs (60 to 69 atoms): 59 to 61 s each on 16 vCPUs (AMD EPYC).", "optB88-vdW single point on a slab, with a search for lower electronic states, 2 runs (60 to 69 atoms): 37 to 101 s each on 16 vCPUs (Intel Xeon).", "RPBE single point on a slab, with a search for lower electronic states, 2 runs (60 to 69 atoms): 30 to 34 s each on 16 vCPUs (Intel Xeon).", "rev-vdW-DF2 force constants of an adsorbate by finite differences in the DFT code, 2 runs (69 atoms): 206 to 251 s each on 16 vCPUs (AMD EPYC)."]}